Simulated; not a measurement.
{"formula": "Ca5P3H", "space_group": "P6_3/mcm", "property": "effective masses", "method": {"name": "r²SCAN without spin–orbit coupling or phonons, as the bare bands' conductivity masses, averaged over each edge's carriers at 300 K", "program": "The DFT code and BoltzTraP2 26.3.1", "known_error": "In our tests against HSE06 with spin–orbit coupling, r²SCAN's mean masses were 8% off for the electrons of 12 semiconductors and 13% off for the holes of nine, which were mostly too light."}, "notes": ["A carrier's mass is the harmonic mean over directions.", "The distance to the next band is the least at one k-point, among the states within 0.1 eV of the edge.", "Coordinates of k are in the reciprocal axes of the conventional cell."], "structure": {"cell": {"a": 8.245, "c": 6.555}, "sites": [["Ca", "4d", "1/3", "2/3", 0], ["Ca", "6g", 0.2492, 0, 0.25], ["P", "6g", 0.6094, 0, 0.25], ["H", "2b", 0, 0, 0]], "relaxed_in": "r²SCAN", "starting_structure": "a calculated one from the Materials Project"}, "values": {"electron_mass_mₑ": 1.2, "electron_masses_by_direction_mₑ": {"in the ab plane": 1.9, "along c": 0.65}, "electron_density_of_states_mass_mₑ": 2.9, "effective_density_of_conduction_states_at_300_K_per_cm3": 1.2e+20, "conduction_bottom_at": "near k = (0.29, 0.29, 0)", "distance_to_the_next_conduction_band_eV": 0.0, "hole_mass_mₑ": 0.28, "hole_masses_by_direction_mₑ": {"in the ab plane": 0.38, "along c": 0.19}, "hole_density_of_states_mass_mₑ": 0.29, "effective_density_of_valence_states_at_300_K_per_cm3": 3.9e+18, "valence_top_at": "Γ", "distance_to_the_next_valence_band_eV": 1.39}, "ground_state": {"method": "r²SCAN", "program": "dft", "energy_above_hull_meV_per_atom": 0, "magnetic_order": "none"}, "notes_on_the_results": {"notes": ["The remaining notes are on the crystal's structure and ground state.", "At its size, the gap in r²SCAN is typically 20 to 40% too narrow, by our tests, and can be under half the real one."]}, "run_times": {"this_property": ["r²SCAN single point with band energies, 2 runs (18 atoms, 80 k-points): 10 s (bands at 1 k-point) and 18 s (bands at 20 k-points) on 4 vCPUs (AMD EPYC).", "r²SCAN single point with band energies, 5 runs (18 atoms, 80 k-points): from 5 s (bands at 25 k-points) to 19 s (bands at 320 k-points) on 16 vCPUs (AMD EPYC), summing to 69 s.", "BoltzTraP2, band interpolation and Boltzmann transport (18 atoms, 6 bands, 220 irreducible k-points): 8 s on 4 vCPUs (AMD EPYC).", "Together these used 21 vCPU-minutes."]}}